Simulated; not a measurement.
{"formula": "Sr7Ag2Al6F34", "space_group": "C2/m", "property": "relaxed structure and formation energy", "method": {"name": "r²SCAN", "program": "dft", "known_error": "On oxides and halides in our tests, it missed measured formation enthalpies by 0.07 eV per atom and volumes by 1% on average. Its competing phases and elements may have used any of our builds. Put on one zero, their energies agreed within 0.13 meV per atom in nine of ten, but about one magnetic run in fifty ended in another state."}, "notes": ["A learned potential took the relaxation's first steps, and DFT finished it. No distortion of lower symmetry was looked for, except any that an order of spins or orbitals brings, so the crystal may be unstable against one.", "The hull is built from a list of measured and predicted phases of these elements, in the same method. Most of those were relaxed by a learned potential and then loosely by DFT, which in a few left the potential's cell as it was.", "In our tests the cohesive energies of 22 transition metals missed by 0.4 eV per atom on average, and a compound carries its elements' errors in proportion.", "A label such as Ag1 counts that element's sites, in the structure's order.", "The formation energy is relative to fcc Ag, fcc Sr (ferromagnetic in r²SCAN, unlike the real metal; the moments lower that metal by about 8 meV per Sr atom), fcc Al and F₂ molecules.", "Our list of phases has no other structure of this formula, so none was compared.", "r²SCAN puts Cu's and Ag's filled d levels too high, so such a compound's gap is typically 1 to 2 eV too narrow, and can close."], "values": {"formation_energy_eV_per_atom": -3.83, "energy_above_hull_meV_per_atom": 2, "cohesive_energy_eV_per_atom": 5.25, "band_gap_eV": 3.79, "gap_is_direct": true, "least_direct_gap_eV": 3.79, "density_g_per_cm3": 4.32, "volume_Å3_per_atom": 12.85, "magnetic_order": "none", "dimensions_of_bonding": 3, "is_polar": false, "nearest_neighbours_Å": {"Al–F": 1.79, "Ag–F": 2.27, "Sr–F": 2.41}, "neighbours": {"Ag1": "6 F (2 at 2.27 and 4 at 2.53 Å)", "Ag2": "6 F at 2.38 Å [AgF₆ octahedron, angles 74 to 106°]", "Sr1": "10 F (2 at 2.53, 4 at 2.58 and 4 at 2.87 Å)", "Sr2": "12 F at 2.52 to 3.17 Å [distorted SrF₁₂ anticuboctahedron; 2 more F at 3.57 Å]", "Sr3": "8 F at 2.41 to 2.78 Å [1 more F at 3.00 Å]", "Al1 and Al2": "6 F at 1.79 to 1.84 Å [AlF₆ octahedron, angles 87 to 96°]", "F1": "2 Ag at 2.27 and 2.38 Å and 2 Sr at 2.41 Å", "F2 and F3": "1 Al at 1.79 to 1.80 Å and 1 Sr at 2.52 to 2.53 Å", "F4": "1 Al at 1.79 Å and 2 Sr at 2.50 and 2.87 Å", "F5": "1 Al at 1.79 Å, 1 Ag at 2.38 Å and 2 Sr at 2.51 and 3.17 Å", "F6": "2 Al at 1.81 and 1.83 Å (141° apart)", "F7": "1 Al at 1.81 Å, 2 Sr at 2.50 and 2.58 Å and 1 Ag at 2.53 Å", "F8 and F10": "1 Al at 1.81 to 1.84 Å and 3 Sr at 2.55 to 2.83 Å", "F9": "1 Al at 1.79 Å and 2 Sr at 2.47 and 2.75 Å"}, "shortest_distances_of_other_pairs_Å": {"Al–Al": 3.43, "Sr–Al": 3.5, "Ag–Ag": 3.6, "Ag–Sr": 3.64, "Ag–Al": 3.81}, "lowest_mixture_of_other_formulas": [{"formula": "SrAlF5", "space_group": "P2_1/c", "share_of_atoms": 0.524, "formation_energy_eV_per_atom": -4.056, "structure_is_from": "the Materials Project"}, {"formula": "Sr5Al2F16", "space_group": "Ccce", "share_of_atoms": 0.313, "formation_energy_eV_per_atom": -4.128, "structure_is_from": "the Materials Project"}, {"formula": "Ag2AlF5", "space_group": "Immm", "share_of_atoms": 0.163, "formation_energy_eV_per_atom": -2.545, "structure_is_from": "Alexandria"}], "energy_above_that_mixture_meV_per_atom": 2}, "structure": {"cell": {"a": 16.272, "b": 10.982, "c": 7.196, "beta": 101.68}, "sites": [["Ag", "2a", 0, 0, 0], ["Ag", "2c", 0, 0, 0.5], ["Sr", "2b", 0, 0.5, 0], ["Sr", "4i", 0.2392, 0, 0.8727], ["Sr", "8j", 0.146, 0.2045, 0.2991], ["Al", "4i", 0.3307, 0, 0.4532], ["Al", "8j", 0.1126, 0.2603, 0.7986], ["F", "4i", 0.0921, 0, 0.2827], ["F", "4i", 0.2582, 0, 0.2292], ["F", "4i", 0.3974, 0, 0.6852], ["F", "8j", 0.0028, 0.2759, 0.7957], ["F", "8j", 0.1, 0.1558, 0.604], ["F", "8j", 0.1055, 0.3849, 0.6282], ["F", "8j", 0.1227, 0.1329, 0.9623], ["F", "8j", 0.1308, 0.3678, 0.9986], ["F", "8j", 0.2234, 0.2468, 0.8107], ["F", "8j", 0.2313, 0.3846, 0.4591]], "relaxed_in": "r²SCAN", "before_relaxation": {"source": "a guess, made by putting other elements into another crystal's structure, and relaxing or resizing it with learned potentials", "space_group": "C2/m", "cell": {"a": 16.31, "b": 10.982, "c": 7.228, "beta": 101.41}, "sites": [["Ag", "2a", 0, 0, 0], ["Ag", "2c", 0, 0, 0.5], ["Sr", "2b", 0, 0.5, 0], ["Sr", "4i", 0.2398, 0, 0.8719], ["Sr", "8j", 0.1459, 0.2038, 0.2988], ["Al", "4i", 0.3292, 0, 0.4534], ["Al", "8j", 0.1138, 0.2583, 0.7992], ["F", "4i", 0.0902, 0, 0.2804], ["F", "4i", 0.2552, 0, 0.2332], ["F", "4i", 0.3972, 0, 0.683], ["F", "8j", 0.0039, 0.2717, 0.7929], ["F", "8j", 0.1029, 0.1537, 0.606], ["F", "8j", 0.1082, 0.3842, 0.6308], ["F", "8j", 0.1236, 0.1313, 0.9624], ["F", "8j", 0.1295, 0.3662, 0.9994], ["F", "8j", 0.2245, 0.2471, 0.8139], ["F", "8j", 0.2317, 0.3846, 0.4553]]}}, "notes_on_the_results": {"notes": ["Through its 6 F, each Ag shares edges with 6 Sr, and corners with 2 Ag (Ag–F–Ag 102°) and 4 Al. Through its 10 F, Sr1 shares faces with 2 Sr, edges with 4 Sr and 4 Al, and corners with 2 Al. Through its 12 F, Sr2 shares faces with 3 Sr and 3 Al, edges with 2 Ag and 2 Sr, and corners with 2 Sr and 3 Al. Through its 8 F, Sr3 shares a face with 1 Sr, edges with 2 Ag, 3 Sr and 1 Al, and corners with 2 Sr and 5 Al. Through its 6 F, Al1 shares a face with 1 Sr, and corners with 6 Sr and 2 Al (Al–F–Al 141°). Through its 6 F, Al2 shares a face with 1 Sr, edges with 2 Sr, and corners with 2 Ag, 4 Sr and 1 Al (Al–F–Al 141°).", "The relaxed crystal is itself among the listed phases, one built by analogy with a form of Na₂Sr₇Al₆F₃₄.", "No moments survive from a start with parallel spins.", "The band gap is direct, at Γ. The valence bands are as high at the zone-boundary point k = (0.5, 0.5, 0), to within 0.01 eV. Here k is in the reciprocal axes of the conventional cell."]}, "run_times": {"relaxation_and_ground_state": ["The learned potential PET-MAD, first guess at the structure, which DFT may not use (49 atoms): 16 s on 4 vCPUs (AMD EPYC).", "r²SCAN single point, 2 runs (49 atoms): 20 s (18 k-points, spin-polarised) and 23 s (64 k-points) on 16 vCPUs (AMD EPYC).", "r²SCAN relaxation (49 atoms, 18 k-points, 4 steps): 16 s on 16 vCPUs (AMD EPYC).", "r²SCAN single point with band energies, 2 runs (49 atoms, 18 k-points): 17 s (bands at 22 k-points) and 34 s (bands at 58 k-points) on 16 vCPUs (AMD EPYC).", "Together these used 30 vCPU-minutes."]}}